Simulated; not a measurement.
{"formula": "Ba3LaRuIrO9", "space_group": "P6_3mc", "property": "electric field gradients and quadrupole couplings", "method": {"name": "r²SCAN", "program": "dft", "known_error": "These runs use the DFT code's usual PAW data, as the ground state did."}, "notes": ["The gradients are for atoms at rest. Vzz is the tensor's principal value of largest size. A coupling is the size of eQVzz/h, for the isotope's tabulated quadrupole moment Q (Stone, IAEA, INDC(NDS)-0833, 2021). A site's number counts its element's sites in the structure's order.", "Spin–orbit coupling is left out, which can move the gradients at and beside Ir. In our tests it moved some heavy elements' by next to nothing, and Bi's in Bi₂Se₃ by over half.", "The gradients are those of the magnetic state, whose order, uneven filling of the orbitals or slight distortion can give a site a gradient or an asymmetry that the structure's symmetry forbids. Where it makes a site's atoms differ, the largest is given. An NQR line leaves out the hyperfine field of that order, which would split it.", "The gradient at Ru depends on how its open d shell is filled, which spin–orbit coupling, left out here, can change. In our tests on four salts of Fe with nearly degenerate d orbitals, the splittings were mostly 1.6 to 3 times too large.", "The remaining notes are on the crystal's structure and ground state.", "The magnetic orders were compared without spin–orbit coupling, which is strong on Ru, and can change which is lowest.", "r²SCAN can choose the wrong magnetic order, or give one to a crystal that really has none."], "caution": "The crystal's structure or ground state is in some doubt; see the notes after the results.", "values": {"sites": {"Ba1": {"Vzz_1e21_V_per_m2": 3.62, "asymmetry": 0.05, "isotope": "137Ba", "quadrupole_coupling_size_MHz": 20.7, "highest_NQR_line_MHz": 10.3}, "Ba2": {"Vzz_1e21_V_per_m2": 6.04, "asymmetry": 0.0, "isotope": "137Ba", "quadrupole_coupling_size_MHz": 34.5, "highest_NQR_line_MHz": 17.2}, "Ba3": {"Vzz_1e21_V_per_m2": 2.91, "asymmetry": 0.06, "isotope": "137Ba", "quadrupole_coupling_size_MHz": 16.6, "highest_NQR_line_MHz": 8.3}, "La": {"Vzz_1e21_V_per_m2": -6.22, "asymmetry": 0.03, "isotope": "139La", "quadrupole_coupling_size_MHz": 31.0, "highest_NQR_line_MHz": 6.64}, "Ru": {"Vzz_1e21_V_per_m2": 1.28, "asymmetry": 0.04, "isotope": "101Ru", "quadrupole_coupling_size_MHz": 14.2, "highest_NQR_line_MHz": 4.27}, "Ir": {"Vzz_1e21_V_per_m2": 40.8, "asymmetry": 0.06, "Vzz_axis": "along c", "isotope": "191Ir", "quadrupole_coupling_size_MHz": 805, "highest_NQR_line_MHz": 403}, "O1": {"Vzz_1e21_V_per_m2": 5.39, "asymmetry": 0.28, "isotope": "17O", "quadrupole_coupling_size_MHz": 3.34, "highest_NQR_line_MHz": 0.986}, "O2": {"Vzz_1e21_V_per_m2": 7.54, "asymmetry": 0.35, "isotope": "17O", "quadrupole_coupling_size_MHz": 4.67, "highest_NQR_line_MHz": 1.37}, "O3": {"Vzz_1e21_V_per_m2": -7.47, "asymmetry": 0.21, "isotope": "17O", "quadrupole_coupling_size_MHz": 4.62, "highest_NQR_line_MHz": 1.37}}}, "structure": {"cell": {"a": 5.953, "c": 15.048}, "sites": [["Ba", "2a", 0, 0, 0], ["Ba", "2b", "1/3", "2/3", 0.1397], ["Ba", "2b", "1/3", "2/3", 0.8528], ["La", "2a", 0, 0, 0.2476], ["Ru", "2b", "1/3", "2/3", 0.4169], ["Ir", "2b", "1/3", "2/3", 0.5815], ["O", "6c", 0.1795, 0.8205, 0.3466], ["O", "6c", 0.1788, 0.8212, 0.6566], ["O", "6c", 0.4915, 0.5085, 0.4974]], "relaxed_in": "r²SCAN", "starting_structure": "a calculated one from the Materials Project"}, "ground_state": {"method": "r²SCAN", "program": "dft", "energy_above_hull_meV_per_atom": 3, "magnetic_order": "antiferromagnetic"}, "notes_on_the_results": {"notes": ["Among the atoms of Ir, Vzz lies along 2 different directions.", "By Löwdin's projections in the DFT code, Ir's d orbitals hold 7.00 electrons, and dxy + dx²−y² − (dxz + dyz)/2 − dz² is +0.55, with z along the axis of Vzz. These counts move charge from anions to cations, so they compare only between sites with like neighbours, and to about 0.03 electron. A positive imbalance makes Vzz more positive, but uneven p orbitals, which aren't counted, often outweigh it.", "The gradient at Ir is less sure than the known error says.", "The remaining notes are on the crystal's structure and ground state.", "The ground state's band edges weren't searched for again with spin–orbit coupling, so its gap with that may be too wide.", "Without a U, the gap in r²SCAN of a compound with moments on an open d shell can be several times too narrow."]}, "run_times": {"this_property": ["r²SCAN single point with electric field gradients (60 atoms, 72 k-points, spin-polarised): 75 s on 16 vCPUs (Intel Xeon).", "r²SCAN single point (60 atoms, 72 k-points, spin-polarised): 13 min on 16 vCPUs (Intel Xeon).", "Together these used 3.9 vCPU-hours."]}}